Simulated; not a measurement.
{"formula": "Ba2Rh2Ge", "space_group": "C2/c", "property": "electric field gradients and quadrupole couplings", "method": {"name": "r²SCAN", "program": "dft", "known_error": "In our tests on 74 crystals, 83 quadrupole couplings of various elements lay typically 10% from the measured ones, and within 25% four times in five, though small ones can be far off."}, "notes": ["The gradients are for atoms at rest. Vzz is the tensor's principal value of largest size. A coupling is the size of eQVzz/h, for the isotope's tabulated quadrupole moment Q (Stone, IAEA, INDC(NDS)-0833, 2021)."], "caution": "Some of these results are doubtful; see the notes after them.", "values": {"sites": {"Ba": {"Vzz_1e21_V_per_m2": -13.2, "asymmetry": 0.69, "Vzz_axis": "towards a neighbouring Ge", "isotope": "137Ba", "quadrupole_coupling_size_MHz": 75.2, "highest_NQR_line_MHz": 40.4}, "Rh": {"Vzz_1e21_V_per_m2": 6.58, "asymmetry": 0.9}, "Ge": {"Vzz_1e21_V_per_m2": 5.57, "asymmetry": 0.35, "isotope": "73Ge", "quadrupole_coupling_size_MHz": 26.4, "highest_NQR_line_MHz": 4.36}}}, "structure": {"cell": {"a": 10.53, "b": 6.186, "c": 7.899, "beta": 102.65}, "sites": [["Ba", "8f", 0.1503, 0.1257, 0.1499], ["Rh", "8f", 0.1177, 0.378, 0.5076], ["Ge", "4e", 0, 0.5885, 0.25]], "relaxed_in": "r²SCAN", "starting_structure": "a calculated one from the Alexandria database"}, "ground_state": {"method": "r²SCAN", "program": "dft", "energy_above_hull_meV_per_atom": 53, "magnetic_order": "none"}, "notes_on_the_results": {"notes": ["At Rh and Ge, a coarser mesh of k-points may change the gradient by up to a quarter, or by 0.04 × 10²¹ V/m² where it is small.", "Where the asymmetry is near 1, Vzz's sign and axis say little."]}, "run_times": {"this_property": ["r²SCAN single point with electric field gradients, 2 runs (10 atoms): 30 s (768 k-points) and 54 s (1,680 k-points) on 16 vCPUs (Intel Xeon)."]}}